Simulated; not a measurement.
{"formula": "Ni2MnSi", "space_group": "Fm-3m", "property": "optical response and colour of a metal", "method": {"name": "r²SCAN", "program": "dft", "known_error": "In our tests on 21 metals, its reflectance near 633 nm missed the measured one by 4 percentage points in the median, but by 19 to 28 in copper, TiN and AuAl₂, and in an earlier test by 38 in VN."}, "notes": ["The spectrum is that of independent particles, without local fields or spin–orbit coupling. The free electrons' damping isn't calculated, but taken as 0.1 eV. The transitions between bands are smeared by 0.1 eV, and their lifetimes, which would smooth peaks and dips, are left out.", "A reflectance is a flat surface's at normal incidence, and the colour is that of its mirror reflection in daylight. They and ε are means over polarisations. The film is free-standing and has that mean ε, and the sunlight is AM1.5G. The sphere is far smaller than the wavelength, and a value for a range is a mean over photon energy. The dip is the lowest clear local minimum from 390 to 750 nm, and its place is only rough.", "These are the figures of the magnetic order that is given, and can change much with that order. The plasma energy and colour can be far off if the moments are false.", "The lowest plasmon is taken as the first energy at which ε₁ rises through zero with an ε₂ under 2, or under 5 if that zero is sharp. The strongest peak of energy loss can lie far higher. Over 8 eV ε₁ often grazes zero, so the plasmon can be many eV wide, and another zero could have counted. Its energy hasn't been tested against measurement.", "The remaining notes are on the crystal's structure and ground state.", "r²SCAN can give a metal moments that are too large, or that the real one lacks, and can choose the wrong order."], "structure": {"cell": {"a": 5.663}, "sites": [["Ni", "8c", 0.25, 0.25, 0.25], ["Mn", "4a", 0, 0, 0], ["Si", "4b", 0.5, 0.5, 0.5]], "relaxed_in": "r²SCAN", "starting_structure": "a calculated one from the Open Quantum Materials Database"}, "values": {"unscreened_plasma_energy_of_free_electrons_eV": 6.42, "lowest_plasmon_eV": 17.73, "interband_onset_eV": null, "reflectance_percent": {"450 nm": 38, "550 nm": 43, "633 nm": 33, "650 nm": 33}, "permittivity_at_633_nm": {"ε1": 4.2, "ε2": 8.4}, "dip_in_reflectance": {"wavelength_nm": 650, "reflectance_percent": 33}, "interband_ε2": {"0.5 eV": 15, "0.75 eV": 10, "1 eV": 11, "1.25 eV": 8.2, "1.5 eV": 6.6, "2 eV": 8.3, "3 eV": 9.2, "5 eV": 8.8}, "colour_CIELAB": {"L*": 71, "a*": -12, "b*": 2, "C*": 13}, "sunlight_absorbed_by_an_opaque_piece_percent": 44, "daylight_through_a_10_nm_film_percent": 34, "absorption_of_a_small_sphere_in_water_um2_per_um3": {"400 to 700 nm": 17, "700 to 1350 nm": 11}, "mean_interband_ε2_from_800_to_2500_nm": 9.9}, "ground_state": {"method": "r²SCAN", "program": "dft", "energy_above_hull_meV_per_atom": 74, "magnetic_order": "ferromagnetic"}, "notes_on_the_results": {"notes": ["The mean ε₁ first rises through zero at 1.76 eV, but with an ε₂ of 7.7 that is too damped to count as a plasmon. The lowest zero that is sharp, or has little loss, is the plasmon at 17.73 eV.", "Up to 8 eV, the mean ε₂ of the transitions between bands has local peaks of 16 at 2.4 eV, 15 at 3.8 eV and 8.2 at 6.5 eV. It is already over 1 at 0.3 eV, the lowest energy that is looked at, so no onset is given. A clear window, in which it stays under 1 just above the plasmon, is looked for only where the plasmon lies under 5 eV.", "Between 0.5 and 5 eV, a small sphere of it in water absorbs with its most prominent peak at 1.65 eV, where its cross-section for each volume is 22 μm² per μm³ and ε is −2.2 + 7.9i. By 5 eV that cross-section has risen further, to 59. The sphere's plasmon needs ε₁ near −3.5 and a small ε₂."]}, "run_times": {"this_property": ["r²SCAN single point with independent-particle optics (4 atoms, 17×17×17 k-mesh, 62 bands, k·p interpolation between the k-points, spin-polarised): 76 s on 4 vCPUs (AMD EPYC)."]}}